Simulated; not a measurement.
{"formula": "Ga2(SeO4)3", "space_group": "R-3", "property": "phonon spectrum", "method": {"name": "harmonic phonons by finite displacements in r²SCAN", "program": "The DFT code for the forces and phonopy 4.13 for the interpolation, with our own scripts for the force constants and sums", "known_error": "In our tests of r²SCAN on insulators without moments, the highest optical frequency at Γ, without any longitudinal shift, was typically 1.3% from the measured one (91 crystals) and the entropy at 298 K 1.2% (62), with nine in ten within about 6 and 4%, but one soft polar mode was 30% too low."}, "notes": ["The force constants are from frozen waves at 4 distinct wavevectors, on a superlattice that is at least 16 Å across.", "The LO–TO splitting is from Born charges and ε∞ found by perturbation theory with r²SCAN.", "The optical frequencies at Γ are without the shift of the longitudinal modes.", "The sums over the modes are given whether or not the crystal survives to each temperature, and leave out anharmonicity and thermal expansion.", "An instability between the calculated wavevectors could be missed, as could a weak one to a uniform strain.", "The Debye temperature is that of a Debye spectrum with the same mean frequency, and can lie far from the usual one, which rests on the sound waves.", "The dispersion's lines are in the reciprocal axes of the conventional cell, and run from Γ up to the wave that doubles the primitive cell. A point with * is interpolated, which is least sure for the lowest branches, and can make a real mode imaginary. At ζ = 0 the longitudinal modes have their shift for that direction. Only the lowest and the highest modes are listed, and … stands for the rest.", "Wavevectors q are in the reciprocal axes of the conventional cell.", "The remaining notes are on the crystal's structure and ground state.", "The gap in r²SCAN is typically 20 to 30% too narrow, by our tests."], "values": {"has_imaginary_modes": false, "highest_frequency_cm-1": 1009, "optical_frequencies_at_gamma_cm-1": [75, 75, 90, 93, 93, 107, 107, 117, 124, 130, 130, 132, 132, 133, 143, 143, 151, 166, 166, 170, 170, 183, 190, 192, 192, 198, 208, 210, 210, 227, 228, 228, 229, 233, 233, 245, 260, 266, 266, 276, 276, 276, 280, 280, 289, 306, 306, 330, 330, 344, 345, 382, 382, 385, 385, 389, 390, 390, 404, 404, 407, 417, 419, 440, 440, 448, 451, 451, 457, 475, 484, 484, 500, 500, 509, 830, 830, 831, 831, 861, 868, 868, 868, 872, 872, 881, 881, 886, 886, 908, 910, 910, 912, 912, 912, 923, 966, 990, 997], "highest_longitudinal_frequency_at_gamma_cm-1": 1009, "frequencies_at_zone_boundary_cm-1": {"q = (0, 0, 3/2)": [43, 51, 51, 70, 70, 87, 87, 93, 93, 95, 116, 124, 124, 129, 139, 145, 145, 150, 150, 154, 158, 158, 166, 170, 175, 175, 188, 188, 201, 216, 216, 221, 221, 229, 236, 243, 248, 254, 254, 255, 261, 261, 269, 269, 272, 272, 288, 311, 311, 313, 326, 326, 338, 349, 381, 381, 384, 384, 394, 396, 396, 402, 402, 408, 417, 419, 444, 444, 446, 446, 458, 459, 490, 490, 498, 498, 498, 505, 836, 836, 837, 837, 859, 859, 863, 863, 867, 886, 886, 890, 890, 899, 908, 909, 909, 911, 911, 914, 968, 968, 983, 1009], "q = (1/2, 0, 1/2)": [47, 62, 63, 69, 71, 83, 87, 89, 100, 101, 119, 121, 126, 127, 134, 142, 145, 145, 146, 154, 160, 166, 169, 169, 182, 186, 189, 192, 194, 199, 208, 212, 226, 230, 233, 238, 250, 251, 254, 257, 259, 267, 268, 275, 278, 279, 284, 293, 308, 313, 327, 330, 335, 338, 380, 382, 385, 389, 396, 398, 399, 403, 405, 407, 418, 422, 439, 443, 447, 451, 453, 459, 486, 491, 492, 494, 500, 511, 834, 835, 846, 846, 854, 855, 857, 859, 872, 880, 882, 890, 894, 895, 908, 909, 911, 911, 918, 918, 966, 968, 994, 995], "q = (0, 1/2, 1)": [53, 58, 64, 75, 76, 86, 88, 91, 95, 102, 106, 107, 114, 119, 130, 130, 142, 144, 153, 153, 163, 172, 181, 183, 184, 191, 194, 195, 196, 204, 209, 219, 224, 229, 235, 240, 241, 248, 248, 248, 252, 265, 269, 271, 278, 282, 288, 292, 312, 314, 320, 330, 339, 342, 378, 382, 386, 387, 390, 393, 399, 404, 412, 413, 418, 420, 439, 442, 443, 454, 456, 463, 483, 484, 494, 495, 504, 512, 830, 830, 842, 846, 861, 864, 864, 867, 875, 876, 876, 888, 891, 895, 908, 908, 909, 911, 914, 918, 962, 969, 991, 1000]}, "dispersion_cm-1": {"(ζ, 0, 0)": {"ζ = 0": [0, 0, 0, 75, 75, 90, 93, 94, 107, 107, 117, 124, 130, 132, 132, 132, 133, 143, 143, 151, 166, "…", 923, 966, 970, 990, 997], "ζ = 3/4*": [40, 53, 54, 67, 80, 83, 91, 92, 96, 108, 112, 120, 122, 127, 130, "…", 919, 964, 969, 987, 1004], "ζ = 3/2": [53, 58, 64, 75, 76, 86, 88, 91, 95, 102, 106, 107, 114, 119, 129, "…", 918, 962, 969, 991, 1000]}, "(ζ, ζ, 0)": {"ζ = 0": [0, 0, 0, 75, 75, 90, 93, 94, 107, 107, 117, 124, 130, 132, 132, 132, 133, 143, 143, 151, 166, "…", 923, 966, 970, 990, 997], "ζ = 1/3*": [50, 59, 63, 70, 73, 84, 86, 95, 99, 101, 106, 117, 121, 126, 131, "…", 919, 965, 969, 992, 998], "ζ = 1/2": [53, 58, 64, 75, 76, 86, 88, 91, 95, 102, 106, 107, 114, 119, 129, "…", 918, 962, 969, 991, 1000]}, "(0, 0, ζ)": {"ζ = 0": [0, 0, 0, 75, 75, 91, 93, 93, 107, 107, 117, 124, 130, 130, 132, 132, 136, 143, 143, 151, 166, 166, 170, 170, 183, "…", 923, 955, 967, 990, 1009], "ζ = 3/4*": [32, 32, 42, 72, 72, 77, 90, 90, 107, 107, 121, 123, 123, 126, 135, 135, 144, 146, 146, 150, 164, 164, 172, "…", 919, 960, 968, 987, 1009], "ζ = 3/2": [43, 51, 51, 70, 70, 87, 87, 93, 93, 95, 116, 124, 124, 129, 139, 145, 145, 150, 150, 154, 158, 158, 166, "…", 911, 911, 914, 968, 968, 983, 1009]}}, "density_of_states": {"bin_width_cm-1": 100, "percent_of_modes": [9, 20, 19, 13, 15, 2, 0, 0, 14, 9, 0]}, "mean_frequency_cm-1": 416, "mean_frequency_by_element_cm-1": {"Ga": 221, "Se": 350, "O": 464}, "debye_temperature_of_the_mean_frequency_K": 797, "widest_gap_cm-1": 317, "branch_groups": [{"branches": 54, "range_cm-1": [0, 349], "kinetic_energy_percent": {"O": 60, "Se": 21, "Ga": 19}}, {"branches": 12, "range_cm-1": [376, 422], "kinetic_energy_percent": {"O": 81, "Se": 13}}, {"branches": 6, "range_cm-1": [438, 463], "kinetic_energy_percent": {"O": 80, "Se": 14}}, {"branches": 6, "range_cm-1": [475, 513], "kinetic_energy_percent": {"O": 76, "Se": 18}}, {"branches": 20, "range_cm-1": [830, 923], "kinetic_energy_percent": {"O": 87, "Se": 13}}, {"branches": 2, "range_cm-1": [955, 970], "kinetic_energy_percent": {"O": 82, "Se": 17}}, {"branches": 2, "range_cm-1": [983, 1009], "kinetic_energy_percent": {"O": 84, "Se": 16}}], "zero_point_energy_meV_per_atom": 77.3, "vibrational_free_energy_meV_per_atom": {"50 K": 77, "100 K": 75, "200 K": 66, "298 K": 50, "600 K": -34, "1000 K": -198}, "vibrational_entropy_J_per_K_mol_atoms": {"50 K": 1.5, "100 K": 5.1, "200 K": 12.7, "298 K": 19.1, "600 K": 33.3, "1000 K": 45.2}, "isochoric_heat_capacity_J_per_K_mol_atoms": {"50 K": 3.0, "100 K": 7.8, "200 K": 14.2, "298 K": 17.8, "600 K": 22.3, "1000 K": 23.9}, "isochoric_specific_heat_at_298_K_J_per_g_K": 0.532, "mean_on_site_force_constant_N_per_m": {"Ga": 256, "Se": 952, "O": 286}, "rms_displacement_along_one_axis_at_298_K_Å": {"Ga": 0.08, "Se": 0.077, "O": 0.113}, "rms_displacement_along_one_axis_at_0_K_Å": {"Ga": 0.039, "Se": 0.035, "O": 0.063}, "rms_displacement_by_axis_at_298_K_Å": {"Ga": {"c": 0.081, "perpendicular to c": 0.079}, "Se": {"c": 0.081, "perpendicular to c": 0.074}, "O": {"c": 0.119, "perpendicular to c": 0.11}}}, "structure": {"cell": {"a": 8.386, "c": 22.788}, "sites": [["Ga", "6c", 0, 0, 0.1428], ["Ga", "6c", 0, 0, 0.3496], ["Se", "18f", 0.0022, 0.2894, 0.7489], ["O", "18f", 0.0151, 0.8088, 0.1874], ["O", "18f", 0.045, 0.1994, 0.0879], ["O", "18f", 0.0965, 0.221, 0.3985], ["O", "18f", 0.0994, 0.2216, 0.6995]], "relaxed_in": "r²SCAN", "starting_structure": "a calculated one from the Materials Cloud three-dimensional crystals database, as copied in the data set Massive Atomic Diversity"}, "ground_state": {"method": "r²SCAN", "program": "dft", "energy_above_hull_meV_per_atom": 0, "magnetic_order": "none"}, "notes_on_the_results": {"notes": ["The zone's boundary is listed only where a wave doubles the cell. The softest mode there has 68% of its kinetic energy on O, 19% on Se and 12% on Ga. O moves furthest."]}, "run_times": {"this_property": ["r²SCAN single point (34 atoms, 32 k-points): 33 s on 4 vCPUs (AMD EPYC).", "r²SCAN single point, 153 runs: from 12 s (34 atoms, 32 k-points) to 58 s (68 atoms, 16 k-points) on 16 vCPUs (AMD EPYC), summing to 77 min.", "r²SCAN DFPT permittivity and Born charges with their ground state (34 atoms, 25 k-points, further k-points of its own for the field's response): 38 s on 16 vCPUs (AMD EPYC).", "phonopy, phonon spectrum and thermal properties from given force constants (34 atoms): 13 s on 4 vCPUs (AMD EPYC).", "phonopy, phonon density of states from given force constants (34 atoms): 6 s on 4 vCPUs (AMD EPYC).", "phonopy, phonon dispersion from given force constants (34 atoms): 2 s on 4 vCPUs (AMD EPYC).", "Together these used 21 vCPU-hours."]}}